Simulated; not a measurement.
{"formula": "C6H18CoHgN4S5Sb2", "space_group": "P-1", "property": "band gap", "method": {"name": "HSE06, without phonons or spin–orbit coupling, but for the values that name the coupling", "program": "dft", "known_error": "In our tests on 44 magnetic insulators of 3d metals, HSE06 missed the measured gap, mostly an edge of absorption, by 0.7 eV on average, and was usually too wide."}, "notes": ["HSE06 can open a false gap in a magnetic chalcogenide, pnictide or intermetallic compound of V, Cr, Fe, Co or Ni that is really a metal, or make a real gap far too wide: in one of our tests three times the measured one.", "Excitations within a partly filled d shell can absorb light far below this gap.", "That is with the moments along c, and is only an estimate, since a magnet's band edges may be other states in the two methods.", "Coordinates of k are in the reciprocal axes of the conventional cell.", "The remaining notes are on the crystal's structure and ground state.", "r²SCAN+rVV10 can choose the wrong magnetic order, or give one to a crystal that really has none."], "structure": {"cell": {"a": 7.325, "b": 10.376, "c": 12.273, "alpha": 69.37, "beta": 78.31, "gamma": 86.62}, "sites": [["N", "2i", 0.0089, 0.2653, 0.2831], ["N", "2i", 0.1492, 0.9547, 0.2576], ["N", "2i", 0.2171, 0.2146, 0.0853], ["N", "2i", 0.4833, 0.2208, 0.2146], ["H", "2i", -0.0064, 0.106, 0.0744], ["H", "2i", 0.0073, 0.9391, 0.282], ["H", "2i", 0.0396, 0.358, -0.0146], ["H", "2i", 0.054, 0.3534, 0.2899], ["H", "2i", 0.0923, 0.7768, 0.6436], ["H", "2i", 0.1605, 0.6102, 0.8356], ["H", "2i", 0.1485, 0.787, 0.8185], ["H", "2i", 0.151, 0.8822, 0.1145], ["H", "2i", 0.1698, 0.4223, 0.0627], ["H", "2i", 0.1916, 0.119, 0.9612], ["H", "2i", 0.2064, 0.8698, 0.3106], ["H", "2i", 0.3601, 0.9578, 0.115], ["H", "2i", 0.3494, 0.6608, 0.9527], ["H", "2i", 0.4151, 0.3259, 0.931], ["H", "2i", 0.4287, 0.8609, 0.7799], ["H", "2i", 0.4402, 0.4133, 0.0948], ["H", "2i", 0.4839, 0.1618, 0.0171], ["H", "2i", 0.4791, 0.7282, 0.7354], ["Hg", "2i", 0.1688, 0.3391, 0.7212], ["Co", "2i", 0.2226, 0.1284, 0.2863], ["Sb", "2i", 0.2934, 0.5747, 0.3722], ["Sb", "2i", 0.4323, 0.1759, 0.5286], ["C", "2i", 0.0674, 0.6983, 0.8259], ["C", "2i", 0.092, 0.3327, 0.0683], ["C", "2i", 0.146, 0.104, 0.0559], ["C", "2i", 0.2082, 0.9662, 0.1321], ["C", "2i", 0.4096, 0.2547, 0.0223], ["C", "2i", 0.4956, 0.6832, 0.9088], ["S", "2i", 0.1529, 0.603, 0.2001], ["S", "2i", 0.1462, 0.3487, 0.4963], ["S", "2i", 0.2591, 0.0142, 0.4811], ["S", "2i", 0.3222, 0.0993, 0.7433], ["S", "2i", 0.4132, 0.5141, 0.6997]], "relaxed_in": "r²SCAN+rVV10", "starting_structure": "a measured one from the Crystallography Open Database"}, "values": {"band_gap_eV": 2.79, "gap_type": "direct", "valence_top_at": "zone-boundary point k = (0.5, 0, 0.5)", "conduction_bottom_at": "zone-boundary point k = (0.5, 0, 0.5)", "least_direct_gap_eV": 2.79, "band_gap_with_spin_orbit_eV": 2.76}, "ground_state": {"method": "r²SCAN+rVV10", "program": "dft", "energy_above_hull_meV_per_atom": 88, "band_gap_eV": 2.08, "band_gap_with_spin_orbit_eV": 2.04, "magnetic_order": "antiferromagnetic"}, "notes_on_the_results": {"notes": ["The gap with spin–orbit coupling is HSE06's, less the 0.03 eV that the coupling takes from the gap in r²SCAN+rVV10 on this structure."]}, "run_times": {"this_property": ["HSE06 single point with band energies (74 atoms, 8 k-points, bands at 4 k-points, spin-polarised): 1.7 min on 32 vCPUs (AMD EPYC)."]}}